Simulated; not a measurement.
{"formula": "ScZrN", "space_group": "P3m1", "property": "relaxed structure and formation energy", "method": {"name": "r²SCAN", "program": "dft", "known_error": "On compounds other than oxides and halides in our tests, it missed measured formation enthalpies by 0.06 eV per atom and volumes by 1.6% on average. Its competing phases and elements may have used any of our builds. Put on one zero, their energies agreed within 0.13 meV per atom in nine of ten, but about one magnetic run in fifty ended in another state."}, "notes": ["A learned potential took the relaxation's first steps, and DFT finished it. No distortion of lower symmetry was looked for, except any that an order of spins or orbitals brings, so the crystal may be unstable against one.", "The hull is built from a list of measured and predicted phases of these elements, in the same method. Most of those were relaxed by a learned potential and then loosely by DFT, which in a few left the potential's cell as it was.", "In our tests the cohesive energies of 22 transition metals missed by 0.4 eV per atom on average, and a compound carries its elements' errors in proportion.", "The states at the Fermi level are averaged over about 0.1 eV.", "The formation energy is relative to hcp Sc (ferromagnetic in r²SCAN, unlike the real metal; the moments lower that metal by about 40 meV per Sc atom), ω-Zr (lower in r²SCAN than its usual form) and N₂ molecules.", "Our list of phases has no other structure of this formula, so none was compared.", "r²SCAN can give a metal moments that are too large, or that the real one lacks, and can choose the wrong order."], "caution": "Some of these results are doubtful; see the notes after them.", "values": {"formation_energy_eV_per_atom": -1.36, "energy_above_hull_meV_per_atom": 101, "cohesive_energy_eV_per_atom": 6.2, "band_gap_eV": 0.0, "states_at_fermi_level_per_eV_per_atom": 0.53, "unenhanced_sommerfeld_coefficient_mJ_per_K2_per_mol_of_atoms": 1.24, "density_g_per_cm3": 5.12, "volume_Å3_per_atom": 16.25, "magnetic_order": "ferromagnetic", "kind_of_order_is_decided_in_this_method": false, "net_moment_μB_per_formula_unit": 0.25, "dimensions_of_bonding": 3, "is_polar": true, "nearest_neighbours_Å": {"Sc–N": 2.22, "Zr–N": 2.27}, "neighbours": {"Sc": "3 N at 2.22 Å, 6 Zr (3 at 3.11 and 3 at 3.43 Å) and 6 Sc at 3.24 Å", "Zr": "3 N at 2.27 Å, 6 Sc (3 at 3.11 and 3 at 3.43 Å) and 6 Zr at 3.24 Å", "N": "3 Sc at 2.22 Å and 3 Zr at 2.27 Å [NSc₃Zr₃ octahedron, angles 88 to 94°]"}, "lowest_mixture_of_other_formulas": [{"formula": "Sc5ZrN6", "space_group": "C2/m", "share_of_atoms": 0.559, "formation_energy_eV_per_atom": -2.178, "structure_is_from": "Alexandria"}, {"formula": "ScZr8", "space_group": "P6/mmm", "share_of_atoms": 0.323, "formation_energy_eV_per_atom": -0.02, "structure_is_by_analogy": true}, {"formula": "Sc6N5", "space_group": "C2/m", "share_of_atoms": 0.118, "formation_energy_eV_per_atom": -2.002, "structure_is_from": "Alexandria"}], "energy_above_that_mixture_meV_per_atom": 101}, "structure": {"cell": {"a": 3.243, "c": 5.351}, "sites": [["Sc", "1a", 0, 0, 0], ["Zr", "1b", "1/3", "2/3", 0.4634], ["N", "1c", "2/3", "1/3", 0.2241]], "relaxed_in": "r²SCAN", "before_relaxation": {"source": "a calculated one from the Alexandria database", "space_group": "P3m1", "cell": {"a": 3.257, "c": 5.363}, "sites": [["Sc", "1a", 0, 0, 0], ["Zr", "1b", "1/3", "2/3", 0.4628], ["N", "1c", "2/3", "1/3", 0.2238]]}}, "notes_on_the_results": {"notes": ["A rougher run with slight opposed spins ended close enough in energy to parallel spins that those may not be the lowest, so the kind of order isn't decided.", "Through its 3 N, Sc shares edges with 3 Zr, and corners with 6 Sc (Sc–N–Sc 94°) and 3 Zr. Through its 3 N, Zr shares edges with 3 Sc, and corners with 3 Sc and 6 Zr (Zr–N–Zr 91°)."]}, "run_times": {"relaxation_and_ground_state": ["The learned potential PET-MAD, first guess at the structure, which DFT may not use (3 atoms): 14 s on 4 vCPUs (AMD EPYC).", "r²SCAN single point, 9 runs: from 5 s (3 atoms, 847 k-points, light settings) to 20 s (6 atoms, 450 k-points, spin-polarised, light settings) on 4 vCPUs (AMD EPYC), summing to 93 s.", "r²SCAN single point (6 atoms, 576 k-points, spin-polarised, light settings): 17 s on 16 vCPUs (AMD EPYC).", "r²SCAN relaxation, 2 runs (3 atoms, 972 k-points, 5 steps): 10 s and 28 s (spin-polarised) on 4 vCPUs (AMD EPYC).", "r²SCAN relaxation, 2 runs (3 atoms, 5,200 k-points): 13 s (5 steps) and 31 s (spin-polarised, 6 steps) on 16 vCPUs (AMD EPYC).", "r²SCAN single point with band energies (3 atoms, 5,200 k-points, bands at 429 k-points, spin-polarised): 16 s on 16 vCPUs (AMD EPYC).", "Together these used 30 vCPU-minutes."]}}